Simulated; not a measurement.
{"formula": "Cs2K3TlCl6", "space_group": "C2/m", "property": "relaxed structure and formation energy", "method": {"name": "r²SCAN+rVV10", "program": "our DFT code"}, "notes": ["A learned potential took the relaxation's first steps, and DFT finished it. No distortion of lower symmetry was looked for, except any that an order of spins or orbitals brings, so the crystal may be unstable against one.", "The values with spin–orbit coupling rest on a further run, with no atom moved. All the others leave it out. In our tests on six compounds, our DFT code and VASP differed by 0.01 eV per atom on average in the coupling's effect on the formation energy.", "The hull is built from a list of measured and predicted phases of these elements, in the same method. Most of those were relaxed by a learned potential and then loosely by DFT, which in a few left the potential's cell as it was.", "Without spin–orbit coupling, which lowers free atoms of Tl, Pb, Bi and Po, the cohesive energy is too high.", "A label such as K1 counts that element's sites, in the structure's order.", "The formation energy is relative to bcc Cs, bcc K, hcp Tl and Cl₂ molecules.", "Our list of phases has no other structure of this formula, so none was compared.", "Without spin–orbit coupling, the gap in r²SCAN+rVV10 of a halide of Tl or Pb is typically about 10% too narrow.", "With spin–orbit coupling a gap in r²SCAN+rVV10 is usually too narrow, so it needn't be nearer the real one than the gap without."], "structure": {"cell": {"a": 20.099, "b": 4.54, "c": 9.263, "beta": 104.74}, "sites": [["Cs", "4i", 0.3343, 0, 0.1686], ["K", "2a", 0, 0, 0], ["K", "4i", 0.3333, 0, 0.6636], ["Tl", "2c", 0, 0, 0.5], ["Cl", "4i", 0.1593, 0, 0.1019], ["Cl", "4i", 0.1676, 0, 0.5635], ["Cl", "4i", 0.4931, 0, 0.7496]], "relaxed_in": "r²SCAN+rVV10", "before_relaxation": {"source": "a calculated one from the Alexandria database", "space_group": "C2/m", "cell": {"a": 20.497, "b": 4.673, "c": 9.424, "beta": 103.77}, "sites": [["Cs", "4i", 0.3342, 0, 0.1696], ["K", "2a", 0, 0, 0], ["K", "4i", 0.3347, 0, 0.6644], ["Tl", "2c", 0, 0, 0.5], ["Cl", "4i", 0.1598, 0, 0.0988], ["Cl", "4i", 0.1671, 0, 0.5648], ["Cl", "4i", 0.4945, 0, 0.7492]]}}, "values": {"formation_energy_eV_per_atom": -2.095, "energy_above_hull_meV_per_atom": 32, "cohesive_energy_eV_per_atom": 3.31, "band_gap_eV": 4.56, "gap_is_direct": false, "least_direct_gap_eV": 4.63, "density_g_per_cm3": 3.25, "volume_Å3_per_atom": 34.06, "magnetic_order": "none", "formation_energy_with_spin_orbit_eV_per_atom": -2.08, "band_gap_with_spin_orbit_eV": 4.28, "least_direct_gap_with_spin_orbit_eV": 4.3, "dimensions_of_bonding": 3, "is_polar": false, "nearest_neighbours_Å": {"K–Cl": 3.09, "Tl–Cl": 3.27, "Cs–Cl": 3.36}, "neighbours": {"Cs": "6 Cl (1 at 3.36, 2 at 3.37 and 3 at 3.41 Å) [CsCl₆ octahedron, angles 84 to 96°]", "K1": "6 Cl (2 at 3.10 and 4 at 3.22 Å) [KCl₆ octahedron, angles 86 to 94°]", "K2": "6 Cl at 3.09 to 3.22 Å [KCl₆ octahedron, angles 86 to 94°]", "Tl": "6 Cl at 3.27 Å [TlCl₆ octahedron, angles 84 to 96°]", "Cl1": "3 K (1 at 3.10 and 2 at 3.12 Å) and 3 Cs at 3.41 Å", "Cl2": "3 K (2 at 3.09 and 1 at 3.22 Å), 1 Tl at 3.27 Å and 2 Cs at 3.37 Å", "Cl3": "3 K (1 at 3.11 and 2 at 3.22 Å), 2 Tl at 3.27 Å and 1 Cs at 3.36 Å"}, "lowest_mixture_of_other_formulas": [{"formula": "KCl", "space_group": "Fm-3m", "share_of_atoms": 0.5, "formation_energy_eV_per_atom": -2.288, "structure_is_from": "the Materials Project"}, {"formula": "CsCl", "space_group": "Pm-3m", "share_of_atoms": 0.333, "formation_energy_eV_per_atom": -2.341, "structure_is_from": "the Materials Project"}, {"formula": "TlCl", "space_group": "Pm-3m", "share_of_atoms": 0.167, "formation_energy_eV_per_atom": -1.214, "structure_is_from": "the Materials Project"}], "energy_above_that_mixture_meV_per_atom": 32}, "notes_on_the_results": {"notes": ["Through its 6 Cl, Tl shares edges with 2 Tl. That count leaves out Cs and K.", "No moments survive from a start with parallel spins.", "The band gap is indirect, from the zone-boundary point k = (1, 0, −0.5) to the zone-boundary point k = (0, 0, 0.5). The least direct gap lies at the zone-boundary point k = (0, 0, 0.5). Here k is in the reciprocal axes of the conventional cell."], "on_the_method": {"known_error": "On compounds with a large volume per atom in our tests, it missed measured formation enthalpies by 0.06 eV per atom and volumes by 1.7% on average. Its competing phases and elements may have used any of our builds. Put on one zero, their energies agreed within 0.13 meV per atom in nine of ten, but about one magnetic run in fifty ended in another state."}}, "run_times": {"relaxation_and_ground_state": ["The learned potential PET-MAD, first guess at the structure, which DFT may not use (12 atoms): 8 s on 4 vCPUs (AMD EPYC).", "Our DFT code, r²SCAN+rVV10 single point, 2 runs (12 atoms): 10 s (15 k-points) and 15 s (24 k-points, spin-polarised) on 4 vCPUs (Intel Xeon).", "Our DFT code, r²SCAN+rVV10 relaxation, 2 runs (12 atoms): 12 s (24 k-points, 6 steps) and 13 s (96 k-points, 2 steps) on 16 vCPUs (Intel Xeon).", "Our DFT code, r²SCAN+rVV10 single point with band energies, 2 runs (12 atoms, 24 k-points): 9 s (bands at 47 k-points) and 13 s (bands at 76 k-points) on 16 vCPUs (Intel Xeon).", "Our DFT code, r²SCAN+rVV10 single point with band energies (12 atoms, 24 k-points, bands at 11 k-points): 11 s on 4 vCPUs (Intel Xeon).", "Our DFT code, r²SCAN+rVV10+SOC single point with band energies, 2 runs (12 atoms, 15 k-points): 7 s (with a search for the band edges over many further k-points) and 13 s (bands at 11 k-points) on 16 vCPUs (AMD EPYC).", "Together these used 21 vCPU-minutes."]}}